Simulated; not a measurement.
{"defect": "a vacancy of O", "place": "7.3 Å from the electrode's outer plane at interface 1, in the amorphous HfO₂", "stack": "amorphous HfO₂ between TiN(111) electrodes with 5.2 more O per nm²", "series": ["A vacancy of O, in a stack of amorphous HfO₂ between TiN(111) electrodes with 5.2 more O per nm², by its depth"], "model": "The clean cell has 276 atoms and an area of 116 Å², with sides of 10.8 and 10.8 Å. It repeats the electrode and the oxide with no vacuum, so it's a shorted capacitor with two interfaces, whose outer planes of metal are 18.9 Å apart. The electrode is 7 atomic planes of rock-salt TiN(111), ending in Ti. It has r²SCAN's lattice. The oxide has 6 O atoms beyond its formula for each interface. So thin a glass lies partly in layers along the electrodes. The Ti-ended electrode has taken more than the further oxygen, and has left three or four neutral O vacancies through the film, so this oxide is reduced, and most of its inner sites lie near one. The learned potential PET-MAD melted the oxide and cooled it over 19 ps to its bulk's density, with springs that kept the electrode whole and the layers from mixing. r²SCAN took one such stack, tried 56 local disturbances on it (none of the last round lowered it by over 0.06 eV), and relaxed its atoms and period. It is one model, and a real interface has many structures. A barrier comes from a straight line through the oxide's inner potentials, extended towards the metal, though in a glass they can bend. ", "method": "Plane-wave PAW DFT, with waves that fade out about a cutoff of 510 eV and end at 561, a shifted 2×2×1 k-mesh and 0.2 eV of Gaussian smearing, extrapolated to none. The meta-GGA r²SCAN and the screened hybrid HSE06 each relaxed all the atoms, and the meta-GGA LAK is a single point on r²SCAN's structures. Each functional's last run had a search for lower electronic states, and a free spin unless a note says otherwise. A hybrid gives the oxide the widest gap of these, and is the least suited to the metal. The learned potential PET-MAD relaxed 8 starts at this site. r²SCAN relaxed 1 of the resulting forms and the unrelaxed site, and then the lowest with its ions moved as for a higher and a lower charge. HSE06 began from r²SCAN's lowest, from any near rival of another charge, from the unrelaxed site, and with those moves if a level lay near the Fermi level. Before r²SCAN's lowest form was chosen, another learned potential relaxed 64 distortions of the best so far, and r²SCAN relaxed 3 of the new forms that it gave. The lattice is the clean stack's. Every formation energy includes r²SCAN's step to a 4×4×1 mesh, which is +0.02 eV. The oxide's band edges are its bulk's in the same functional, lined up by the potential at its inner atoms. A glass's lie in the tails of its bands. The cell is neutral, so any charge on the defect comes from the electrodes, whose Fermi level sets it. Every value is for this cell's 8.6 × 10¹³ defects per cm², with no correction to a lone defect. Inside the oxide that density favours smaller charges, lowers a positive defect's levels and raises a negative one's. No value has vibrations or temperature.", "known_errors": "Against 10 measured barriers for electrons, in stacks with stoichiometric interfaces, HSE06 was 1.34 eV off on average (42% of their size), mostly too low. That failed our check, as it did no better between like cases than predicting no change. Against 8 measured barriers for electrons, in stacks with oxidised interfaces, HSE06 was 0.80 eV off on average (25% of their size), mostly too low. That failed our check, as it did no better between like cases than predicting no change. A defect's shift of the barrier had the measured sign in 9 of 9 cases in HSE06, as a median over sites, though 7 of those medians were under 0.1 eV. No formation energy or size of a shift was checked. Where this model's barriers differ from a real gate's, a defect inside the oxide can take another charge there, and its energy differs by about its charge times that. In r²SCAN, doubling the cell's area (at one k-point) lowered the formation energies of charged defects inside the oxide by 0.07 to 0.21 eV in HfO₂ (four cases, averaging 3.5% of their mean size) and by 0.4 to 0.5 eV in SiO₂ (three, 23%). It moved two in amorphous Al₂O₃ by −0.1 and +0.7 eV, the second of which had rebuilt the small cell's glass, and two at an interface by up to 0.06 eV. A harder search, from other random starts, agreed within 0.02 eV in 22 of 23 sampled cases, and lowered one O vacancy in a glass by 1.4 eV (23%). Both used only PET-MAD. Further starts from another learned potential lowered 5 of 50 cases by over 0.1 eV, by a median of 0.4 eV (19%) and up to 4.8, and the method says whether this case had those. No search annealed, so a lower form can still be missed, above all in a glass.", "notes": ["In HSE06 and r²SCAN the bonding also changed over 5 Å from the defect (5 bonds), which is particular to this model, and the bands' shifts include that dipole.", "In LAK and r²SCAN the oxide's inner atoms hold a little charge at the Fermi level, in the tails of the electrode's states or in states of their own.", "In HSE06 charge 0 is only 0.04 eV higher.", "In r²SCAN charge −1 is only 0.08 eV higher.", "The clean oxide has filled states of its own in its gap, 0.7 and 1.3 eV under the Fermi level in r²SCAN.", "With a free spin HSE06 makes a false magnet of this electrode (0.12 μB on its average atom), which its values here include.", "In HSE06, LAK and r²SCAN the spins of far atoms differ from the clean stack's, which adds noise to that energy.", "1 of HSE06's relaxations gave no result.", "In r²SCAN a level near it lies at the Fermi level and is partly filled, so its charge there isn't a whole one, and depends on the smearing and on this density of defects."], "conventions": "A formation energy exchanges atoms with O₂ molecules. Edges and peaks count from the Fermi level, and the near atoms' places from the defect, with z rising through the oxide from interface 1 to 2. The barrier runs from the Fermi level to the oxide's conduction edge, and HSE06's is for its own relaxed stack. The bands' shift fades towards a far electrode because the two are shorted. A peak is one in the density of Kohn–Sham states on the oxide's atoms near the defect, between −5 and +2.8 eV, and isn't a charge transition level. An orbital of both spins that lay wholly on those atoms would count as two states. The defect's charge state counts from the clean site, and is inferred from the count of electrons, the spin and the electrode's gain of Bader electrons, where those agree. Other charge states are given if they were found within 0.7 eV in r²SCAN, or 0.35 in HSE06. The electrode's gain is a tenth to four fifths of the charge, since the oxide's polarisation offsets part of it, and its outer layer can take part. The energy of moving this site's O atom elsewhere is the vacancy's formation energy plus that of the O in its new place, in a separate cell with r²SCAN's structure, so the two don't interact. A negative scavenging energy means that the electrode's interior would take it. An O that is added at the interface often takes another's site and pushes that one along it or into the oxide, so its energy depends on this model's structure.", "the_site_in_the_clean_stack_in_r²SCAN": [{"atom": "O211", "bonds_angstrom": ["Hf 2.02", "Hf 2.17", "Hf 2.27"], "bader_charge": -1.35}], "formation_energy_eV": {"HSE06": 4.98, "LAK": 4.87, "r²SCAN": 5.19}, "inferred_charge_state": {"HSE06": "−1", "LAK": "not clear", "r²SCAN": "not clear"}, "other_charge_states_found_eV_higher": {"HSE06": {"0": 0.04}, "LAK": {"−1": 0.23}, "r²SCAN": {"−1": 0.08}}, "scavenging_energies_eV": {"between the electrode's inner atoms": {"HSE06": 5.97, "LAK": 6.26, "r²SCAN": 6.29}, "in a vacancy of N that the electrode already has": {"HSE06": 0.57, "LAK": 0.08, "r²SCAN": 0.3}}, "electron_barrier_of_the_clean_interface_eV": {"HSE06": 0.7, "LAK": 0.39, "r²SCAN": 0.41}, "agreement_of_the_functionals": {"formation_energy": "the same sign in all, with a spread of 0.32 eV, or 6% of its mean size"}, "relaxed_structure": {"HSE06": {"bonds_angstrom": {"Hf165": {"O257": 2.0, "O204": 2.1, "O185": 2.11, "O169": 2.12, "O267": 2.26, "Hf239": 3.83}, "Hf225": {"O208": 2.05, "O235": 2.06, "O185": 2.08, "O240": 2.14, "O221": 2.22, "O261": 2.34}, "Hf126": {"O257": 2.09, "O192": 2.12, "O253": 2.18, "O208": 2.22, "O115": 2.35}}, "distances_across_the_vacancy_angstrom": {"Hf225–Hf126": {"now": 3.13, "clean": 3.01}, "Hf165–Hf126": {"now": 3.21, "clean": 3.3}, "Hf165–Hf225": {"now": 3.17, "clean": 3.34}}, "new_bonds_between_host_atoms_angstrom": {"O115–Hf126": 2.35, "O136–Hf239": 2.73, "Hf165–Hf239": 3.83, "Hf239–O253": 2.14}, "broken_bonds_angstrom": {"Hf106–O227": 2.9, "O110–Hf239": 3.59, "O119–Hf225": 3.1, "Hf126–O240": 3.08, "Hf171–O217": 3.23, "O214–Hf215": 2.93, "O229–Hf239": 3.42}, "largest_move_of_a_host_atom_angstrom": {"within 5 Å": 1.03, "beyond": 0.43}, "near_atoms_angstrom": {"Hf165": [-1.83, -0.18, 0.29], "Hf225": [0.22, 0.34, -2.07], "Hf239": [1.98, -0.14, 0.75], "O208": [1.69, -0.78, -1.18], "Hf126": [0.32, -2.41, -0.56], "O185": [-1.81, 0.62, -1.66], "O257": [-1.73, -2.0, -0.52], "O119": [2.37, 1.75, -0.34], "O235": [0.11, 2.39, -1.9], "O253": [1.95, -2.28, 0.89], "O204": [-2.57, 1.78, 0.33], "O142": [1.89, 1.31, 2.2], "O169": [-2.52, -0.57, 2.26], "O191": [-1.14, 1.75, 2.78], "Hf194": [-0.52, -0.08, 3.49], "Hf182": [-1.9, 2.64, -1.43], "O240": [-0.43, -1.27, -3.32], "O261": [2.09, 0.99, -3.31], "O267": [-4.04, -0.29, -0.15], "O221": [-0.57, 1.22, -3.95], "O192": [1.86, -3.59, -1.41], "O115": [-4.4, -1.09]}}, "r²SCAN": {"bonds_angstrom": {"Hf165": {"O257": 2.03, "O185": 2.08, "O204": 2.16, "O169": 2.16, "O267": 2.42, "Hf239": 3.33}, "Hf225": {"O185": 2.09, "O235": 2.1, "O208": 2.11, "O221": 2.25, "O261": 2.28, "O240": 2.28, "O119": 2.52}, "Hf126": {"O257": 2.09, "O208": 2.1, "O192": 2.13, "O240": 2.15, "O253": 2.28, "O115": 2.42, "O216": 2.46}}, "distances_across_the_vacancy_angstrom": {"Hf225–Hf126": {"now": 3.0, "clean": 3.03}, "Hf165–Hf126": {"now": 3.38, "clean": 3.29}, "Hf165–Hf225": {"now": 3.1, "clean": 3.35}}, "new_bonds_between_host_atoms_angstrom": {"O109–Hf178": 2.53, "Hf111–O229": 2.64, "O115–Hf126": 2.42, "Hf126–O216": 2.46, "O127–Hf263": 2.36, "O136–Hf239": 2.62, "Hf165–Hf239": 3.33, "Hf171–O235": 2.32, "Hf178–O214": 2.78, "Hf239–O253": 2.21}, "broken_bonds_angstrom": {"Hf106–O227": 2.86, "O110–Hf239": 3.83, "O127–Hf167": 2.86, "Hf171–O217": 3.09, "O214–Hf215": 2.92, "O229–Hf239": 3.6}, "largest_move_of_a_host_atom_angstrom": {"within 5 Å": 1.41, "beyond": 0.42}}}, "other_minima_without_the_electronic_search": {"HSE06": [{"eV_higher": 0.04, "spin_in_the_oxide_muB": 1.9}, {"eV_higher": 0.31}], "r²SCAN": [{"eV_higher": 0.08, "spin_in_the_oxide_muB": 0.9}, {"eV_higher": 0.12, "spin_in_the_oxide_muB": 0.9}, {"eV_higher": 0.36}, {"eV_higher": 0.47}]}, "electrons": {"HSE06": {"oxide_edges_nearest_the_defect_in_the_clean_stack_eV": {"valence": -4.76}, "those_edges_as_the_layer_of_defects_shifts_them_eV": {"valence": -4.35, "conduction": 1.21}, "peaks_that_it_adds_in_that_gap": [{"eV": -2.27, "state": "filled", "states_on_the_near_atoms": 1.5, "mostly_on": ["Hf165", "Hf239", "Hf126"]}, {"eV": -1.17, "state": "filled", "states_on_the_near_atoms": 0.9, "mostly_on": ["Hf126", "O253"]}, {"eV": -0.7, "state": "filled", "states_on_the_near_atoms": 1.3, "mostly_on": ["Hf165", "Hf126", "Hf225"]}, {"eV": 0.76, "state": "empty", "states_on_the_near_atoms": 2.7, "mostly_on": ["Hf165", "Hf126"]}], "bader_electrons_gained_by_the_electrode": -0.47, "bader_charges": {"Hf165": 1.89, "Hf225": 2.26, "Hf126": 1.66}, "their_changes_from_the_clean_stack": {"Hf165": -0.87, "Hf225": -0.41, "Hf126": -1.07}, "spin_on_the_near_atoms_muB": 0.0, "shift_of_the_oxide's_bands_eV_by_distance_from_that_interface": {"4 Å": 0.17, "7 Å": 0.36, "10 Å": 0.34, "13 Å": 0.22, "15 Å": 0.08}}, "LAK": {"oxide_edges_nearest_the_defect_in_the_clean_stack_eV": {"valence": -4.1}, "those_edges_as_the_layer_of_defects_shifts_them_eV": {"valence": -3.91, "conduction": 0.67}, "peaks_that_it_adds_in_that_gap": [{"eV": -1.98, "state": "filled", "states_on_the_near_atoms": 1.6, "mostly_on": ["Hf165", "Hf239", "Hf194"]}, {"eV": -1.0, "state": "filled", "states_on_the_near_atoms": 1.6, "mostly_on": ["Hf165", "Hf225", "Hf239", "Hf194"]}, {"eV": 0.29, "state": "empty", "states_on_the_near_atoms": 0.7, "mostly_on": ["Hf165", "Hf182", "Hf239"]}], "bader_electrons_gained_by_the_electrode": -0.08, "bader_charges": {"Hf165": 1.98, "Hf225": 1.94, "Hf126": 2.48}, "their_changes_from_the_clean_stack": {"Hf165": -0.78, "Hf225": -0.74, "Hf126": -0.25}, "spin_on_the_near_atoms_muB": 0.8, "shift_of_the_oxide's_bands_eV_by_distance_from_that_interface": {"4 Å": 0.09, "7 Å": 0.18, "10 Å": 0.16, "13 Å": 0.12, "15 Å": 0.01}}, "r²SCAN": {"oxide_edges_nearest_the_defect_in_the_clean_stack_eV": {"valence": -3.95}, "those_edges_as_the_layer_of_defects_shifts_them_eV": {"valence": -3.77, "conduction": 0.67}, "peaks_that_it_adds_in_that_gap": [{"eV": -1.79, "state": "filled", "states_on_the_near_atoms": 1.6, "mostly_on": ["Hf165", "Hf239", "Hf194"]}, {"eV": -0.86, "state": "filled", "states_on_the_near_atoms": 1.6, "mostly_on": ["Hf165", "Hf225", "Hf239", "Hf194"]}, {"eV": 0.24, "state": "at the Fermi level", "states_on_the_near_atoms": 0.8, "mostly_on": ["Hf182", "Hf165", "Hf239", "Hf225"]}], "bader_electrons_gained_by_the_electrode": -0.07, "bader_charges": {"Hf165": 1.9, "Hf225": 1.97, "Hf126": 2.44}, "their_changes_from_the_clean_stack": {"Hf165": -0.81, "Hf225": -0.66, "Hf126": -0.25}, "shift_of_the_oxide's_bands_eV_by_distance_from_that_interface": {"4 Å": 0.09, "7 Å": 0.17, "10 Å": 0.17, "13 Å": 0.12, "15 Å": 0.0}}}, "run_times": ["search of the defect's forms with the learned potential PET-MAD, 5 runs (275 to 277 atoms): 89 to 573 s each on 16 vCPUs (AMD EPYC, Intel Xeon).", "relaxation with r²SCAN, 15 runs (275 to 277 atoms): 134 to 2,325 s each on 16 vCPUs (AMD EPYC, Intel Xeon).", "single point with r²SCAN, 10 runs (275 to 277 atoms): 274 to 1,131 s each on 32 vCPUs (AMD EPYC).", "relaxation with r²SCAN, 7 runs (275 atoms): 825 to 2,998 s each on 32 vCPUs (AMD EPYC, AMD EPYC 9755, Intel Xeon).", "relaxations with a learned potential, and not DFT, 5 runs (275 to 277 atoms): 6 to 16 s each on one shared H100.", "single point with r²SCAN, 4 runs (275 atoms): 52 to 81 s each on one H100.", "single point with HSE06, 5 runs (275 to 277 atoms): 85 to 1,919 s each on one H200.", "relaxation with HSE06, 7 runs (275 to 276 atoms): 198 to 382 s each on one H100.", "single point with HSE06, 5 runs (275 to 277 atoms): 86 to 468 s each on one H100.", "relaxation with HSE06, 2 runs (275 atoms): 5,539 to 5,760 s each on 60 vCPUs (Intel Xeon).", "single point with LAK, 6 runs (275 to 277 atoms): 699 to 2,569 s each on 32 vCPUs (AMD EPYC, AMD EPYC 9755).", "single point with LAK, 2 runs (275 atoms): 90 to 105 s each on one H100.", "survey of an interstitial's places with the learned potential PET-MAD, 2 runs (277 atoms): 173 to 209 s each on 16 vCPUs (AMD EPYC, Intel Xeon).", "single point with PBEsol, 5 runs (275 to 277 atoms): 412 to 1,252 s each on 32 vCPUs (AMD EPYC)."]}